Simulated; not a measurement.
{"formula": "Se", "space_group": "C222_1", "property": "large polarons", "method": {"name": "r²SCAN+rVV10, by Fröhlich's model and Feynman's solution of it, from the band masses, the Born charges and the vibrations at Γ, with the response to a field in r²SCAN", "program": "dft", "known_error": "In our tests on six simple semiconductors and halides, the electrons' coupling lay within 20% of the value that follows from measurements in five (listed by Devreese, arXiv:cond-mat/0004497) and was half of it in CuCl (whose measured phonon we took from memory), and holes, edges of d or f bands and compounds of Pb, Bi or Po weren't tested."}, "notes": ["Spin–orbit coupling is left out. Where an edge is made of the levels of Se, other than s levels, it can change that carrier's mass severalfold, and the other values change with the mass.", "Masses are in electron masses, at the polar phonons' energy from each band edge, and α is the Fröhlich coupling. The model leaves out short-range forces, which can trap a carrier whatever its α.", "Here k is in the reciprocal vectors of the cell that is given.", "The remaining notes are on the crystal's structure and ground state.", "The gap in r²SCAN+rVV10 is typically 20 to 30% too narrow, by our tests."], "caution": "Some of these results are doubtful; see the notes after them.", "values": {"electron_frohlich_coupling": null, "electron_polaron_binding_meV": null, "electron_polaron_mass_m_e": null, "hole_frohlich_coupling": null, "hole_polaron_binding_meV": null, "hole_polaron_mass_m_e": null, "mean_longitudinal_polar_phonon_meV": null}, "structure": {"cell": {"a": 5.477, "b": 8.502, "c": 5.02}, "sites": [["Se", "8c", 0.1933, 0.1049, 0.1689]], "relaxed_in": "r²SCAN+rVV10", "starting_structure": "a calculated one from the Alexandria database"}, "ground_state": {"method": "r²SCAN+rVV10", "program": "dft", "energy_above_hull_meV_per_atom": 39, "magnetic_order": "none"}, "notes_on_the_results": {"notes": ["A polar vibration is so soft that the coupling depends on small errors in the forces. The lowest polar one lies at 56 cm⁻¹, and its kinetic energy is 100% Se. Adding (2.5 meV)² to the square of each vibration's energy changes the coupling by more than our limit of 8%.", "ε∞ is 7.90 and ε₀ is 8.16, and 1/ε∞ − 1/ε₀, as a mean over directions, is 0.00411. The longitudinal polar modes that screen most lie between 7 and 37 meV. One mean stands for them only roughly. Of all this, only ε∞ counts as a value.", "Electrons, at a point near k = (0.43, 0.43, 0): the conductivity mass is 0.65, and α uses ⟨√m⟩² = 0.67. Summed over the polar modes, α is 0.11, and with a mean phonon of 13 meV the length √(ħ/2mω) is 20.6 Å. The polaron is bound by 1.5 meV, and its mass is 0.66. Another valley at Γ, 0.06 eV further from the gap, is left out. None of these numbers for the electrons counts as a value, since they rest on that soft vibration.", "Holes, at a point near k = (0, 1, 0.45): the conductivity mass is 1.0, and α uses ⟨√m⟩² = 1.1. Summed over the polar modes, α is 0.14, and with a mean phonon of 14 meV the length √(ħ/2mω) is 16.3 Å. The polaron is bound by 2.0 meV, and its mass is 1.0. Another valley at a point near k = (0.47, 0, 0.05), 0.08 eV further from the gap, is left out. None of these numbers for the holes counts as a value, since they rest on that soft vibration.", "With so narrow a calculated gap, ε∞ and a light band's mass can be far off, and the polarons' values with them.", "The remaining notes are on the crystal's structure and ground state.", "The crystal's relaxation began in space group P2_1 with 4 atoms in the primitive cell, and ended within 0.03 Å of the higher symmetry of space group C222_1.", "Another structure of this formula, a measured one (COD 9008579) in space group P3_221, lies 39 meV per atom below the crystal."]}, "run_times": {"this_property": ["r²SCAN+rVV10 finite-difference Γ-point phonons with their ground state (4 atoms, 128 k-points): 20 s on 16 vCPUs (AMD EPYC).", "r²SCAN DFPT permittivity and Born charges with their ground state (4 atoms, 128 k-points, 336-point k-mesh for the density and further k-points of its own for the field's response): 75 s on 4 vCPUs (Intel Xeon).", "r²SCAN+rVV10 single point with band energies, 8 runs (4 atoms, 72 k-points): from 5 s (bands at 10 k-points) to 21 s (bands at 189 k-points) on 4 vCPUs (Intel Xeon), summing to 66 s.", "Together these used 15 vCPU-minutes."]}}